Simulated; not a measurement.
{"formula": "Zr3Pt2In3", "space_group": "P-62m", "property": "orbital make-up of the electronic states", "method": {"name": "r²SCAN, with Löwdin's projections of the states", "program": "our DFT code", "known_error": "In our tests on 61 crystals, our DFT code and VASP agreed within 0.05 eV on a centre and 1 point on a share nine times in ten, but another choice of orbitals often changes a share by 10 to 60% of itself, and typically moves a centre by 0.1 eV, or by 0.3 for an early metal's d and 0.7 for a metal's p."}, "notes": ["Our DFT code projects the states on free atoms' orbitals, made orthogonal by Löwdin's method, and our own script averages over energy, so counts and shares are approximate.", "A shell's centre is the mean energy of the middle 80% of its filled states, over all its element's atoms, and its marks are the means around their 10% and 90% points. Its count includes its share of the bonds, so a formally empty shell has one too.", "Energies are from the Fermi level, and states are counted down to −12 eV, or −17 for Zr 4d, In 5s and In 5p. A shell may have gaps between its marks, so its centre is a mean and needn't be a level. Weight in a distant band can pull a mark far out, and the centre too.", "Densities of states are of both spins, and are converged to about 5%, except beside narrow peaks and in dips. Those at the Fermi level are averaged over about 0.1 eV, so beside a steep edge they take in its tail.", "The rest of the states lies in shells that aren't named, such as most elements' outer s, or in no orbital, as between the atoms. Most metals' empty p shells aren't projected on, so their neighbours' counts and shares take in part of that weight.", "These states are calculated without spin–orbit coupling, which would split In 5p and Pt 5d."], "structure": {"cell": {"a": 7.463, "c": 3.412}, "sites": [["Zr", "3f", 0.4161, 0, 0], ["Pt", "2d", "1/3", "2/3", 0.5], ["In", "3g", 0.7669, 0, 0.5]], "relaxed_in": "r²SCAN", "starting_structure": "a calculated one from the Alexandria database"}, "values": {"filled_shells": {"Zr 4d": {"electrons_per_atom": 3.0, "centre_eV": -2.74, "lower_mark_eV": -5.8, "upper_mark_eV": -0.5}, "Pt 5d": {"electrons_per_atom": 8.8, "centre_eV": -4.29, "lower_mark_eV": -5.3, "upper_mark_eV": -2.7}, "In 5s": {"electrons_per_atom": 1.1, "centre_eV": -6.28, "lower_mark_eV": -8.7, "upper_mark_eV": -2.5}, "In 5p": {"electrons_per_atom": 2.3, "centre_eV": -3.16, "lower_mark_eV": -6.9, "upper_mark_eV": -0.8}}, "states_at_the_fermi_level_per_eV_per_atom": 0.49, "mean_states_per_eV_per_atom_in_ranges_from_the_fermi_level": {"−1.5 to 0 eV": 0.5, "−0.3 to 0 eV": 0.43, "0 to 0.3 eV": 0.74, "0 to 1.5 eV": 0.78}, "shares_at_the_fermi_level_percent": {"Zr 4d": 62, "Pt 5d": 14, "In 5p": 13, "In 5s": 3, "the rest": 8}, "states_at_the_fermi_level_per_eV_per_atom_of_its_element": {"Zr 4d": 0.81, "Pt 5d": 0.28, "In 5s": 0.04, "In 5p": 0.17}}, "ground_state": {"method": "r²SCAN", "program": "our DFT code", "energy_above_hull_meV_per_atom": 16, "magnetic_order": "none"}, "notes_on_the_results": {"notes": ["Within 1.5 eV of the Fermi level the density of states, per eV and atom and averaged over about 0.1 eV, is highest (1.22) at +1.40 eV. Within 1.5 eV of the Fermi level it is lowest (0.32) at +0.65 eV."]}, "run_times": {"this_property": ["Our DFT code, r²SCAN single point with density of states (8 atoms, 360 k-points, 1,900-point k-mesh for the density of states): 74 s on 4 vCPUs (AMD EPYC)."]}}